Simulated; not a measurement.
{"material": "amorphous Zn₅₆Ge₂₄In₂₀ oxide", "nominal_atomic_percent": {"Ge": 10.26, "In": 8.55, "O": 57.26, "Zn": 23.93}, "how_its_cells_were_made": "The learned potential PET-MAD-S 1.6 cooled 6 melts of about 98 atoms (starting temperature 3300 to 3700 K) at 72 to 81 K/ps, with its pressure corrected to DFT's, to 45% of their starting temperature, and then to 300 K in a few ps. VASP, in r²SCAN+rVV10 without spin, then relaxed each glass's atoms and volume at 0 K. Springs kept the hot anions from pairing. So fast a quench leaves more disorder than a real glass has, and the composition may really crystallise or unmix.", "cell": "Number 3 of 6. One cell's values scatter about the glass's.", "atoms_in_the_cell": {"Ge": 10, "In": 8, "O": 55, "Zn": 23}, "structure": {"method": "A learned potential's quench, last relaxed in r²SCAN+rVV10 by our DFT code.", "cubic_cell_side_angstrom": 10.614, "positions_angstrom": {"Ge": [[8.99, 10.0, 6.77], [5.69, 1.71, 5.03], [7.85, 2.81, 7.18], [0.04, 2.13, 6.09], [1.6, 6.91, 4.32], [3.38, 3.06, 1.21], [4.42, 6.14, 9.89], [6.05, 6.94, 4.25], [7.42, 6.03, 6.88], [8.01, 0.74, 1.07]], "In": [[1.4, 9.01, 6.57], [6.59, 8.52, 8.84], [4.86, 3.56, 7.77], [2.33, 9.25, 2.38], [0.76, 1.6, 1.24], [3.3, 0.25, 9.56], [7.32, 6.94, 1.07], [3.02, 1.15, 6.47]], "O": [[6.79, 9.98, 1.49], [2.95, 9.3, 0.31], [5.56, 7.38, 10.44], [9.43, 2.18, 0.86], [9.29, 9.77, 5.07], [0.47, 7.18, 10.26], [1.79, 8.74, 4.52], [7.67, 6.49, 5.2], [2.76, 5.52, 3.82], [3.45, 7.01, 8.68], [8.46, 0.19, 10.04], [6.39, 2.09, 8.0], [7.37, 1.95, 5.58], [8.31, 4.04, 3.29], [8.54, 3.17, 8.91], [3.52, 2.0, 8.34], [0.91, 4.69, 8.7], [8.8, 7.39, 2.52], [5.97, 2.0, 3.34], [2.55, 3.72, 10.46], [8.9, 6.24, 7.76], [3.18, 6.23, 0.54], [5.7, 5.15, 4.24], [5.27, 4.65, 9.52], [0.75, 10.51, 2.32], [1.53, 7.34, 2.49], [1.12, 0.52, 5.82], [2.01, 2.85, 2.39], [1.49, 2.95, 6.7], [6.85, 4.35, 6.98], [6.09, 6.98, 7.51], [6.69, 1.89, 0.58], [4.29, 9.8, 2.65], [4.77, 0.29, 5.5], [6.66, 8.64, 4.31], [5.67, 7.0, 2.45], [5.31, 10.04, 9.59], [2.84, 9.95, 7.68], [4.44, 2.79, 5.68], [10.36, 2.13, 4.35], [1.78, 6.88, 6.2], [9.48, 1.12, 7.22], [0.23, 5.73, 4.33], [7.42, 4.87, 0.91], [0.12, 5.0, 1.46], [7.43, 9.86, 7.47], [3.69, 5.0, 6.86], [3.79, 1.4, 0.8], [1.03, 1.29, 9.78], [8.62, 0.55, 2.76], [4.59, 4.07, 1.89], [9.41, 3.5, 6.48], [10.2, 8.98, 7.61], [4.51, 7.48, 5.06], [8.14, 7.88, 10.04]], "Zn": [[6.69, 0.72, 9.27], [2.22, 7.84, 10.0], [1.33, 5.28, 10.56], [4.0, 5.95, 2.31], [9.09, 4.02, 1.46], [10.46, 7.04, 1.55], [1.75, 5.12, 7.03], [5.33, 0.82, 1.92], [9.74, 4.58, 8.2], [8.07, 9.31, 3.27], [9.71, 7.67, 9.0], [4.86, 9.33, 4.44], [6.4, 4.05, 2.72], [5.04, 9.07, 0.87], [6.95, 3.59, 10.18], [0.04, 0.13, 4.06], [1.78, 2.88, 8.84], [4.04, 4.62, 4.98], [8.97, 5.79, 3.91], [9.71, 1.5, 9.36], [8.47, 2.22, 3.87], [1.1, 4.43, 3.09], [4.08, 6.96, 6.85]]}}, "density": {"method": "The volume that VASP's r²SCAN+rVV10 gave after the learned potential's quench.", "known_error": "It was 4% from the measured density (root mean square) in 45 oxide glasses and dense films.", "g_per_cm3": 5.59}, "thermal_conductivity": {"method": "Calculated by the harmonic theory of Allen and Feldman, in r²SCAN+rVV10 without spin, by our plane-wave PAW DFT code. That relaxed the cell's atoms again at its volume, to 0.003 eV/Å, and found its force constants by perturbation theory, at 500 eV and Γ. They were interpolated to 4×4×4 wavevectors, with the long-ranged forces of the Born charges. A mode's diffusivity sums its couplings to the others by the heat flux, and we gave that sum's delta function a Gaussian's standard deviation of 1 meV, which is four spacings of the lower half of the modes. The modes have Bose–Einstein statistics, and the structure is frozen at every temperature. Anharmonicity, the long free paths of sound waves, any electrons' heat and a film's interfaces are left out.", "known_error": "It usually reads low, and it failed its check on films. For about 55 bulk oxide glasses at room temperature, it gave a median 0.8 of the measured value, and 0.65 to 1.1 for eight in ten. About a quarter of those were measured as diffusivities, which we multiplied by our own heat capacities. For 19 oxide and nitride films the median was 0.8 too, but that range was 0.5 to 1.6, and it predicted the changes between one laboratory's films no better than assuming none. In–Zn and In–Ga–Zn oxides read 0.45 to 0.75, and no oxide of Hf or Zr could be checked. Other temperatures are nearly unchecked, and the cold values can be much lower still, as Si₃N₄'s was at 100 K.", "at_300_k_w_per_m_k": 0.691, "along_x_y_and_z_at_300_k_w_per_m_k": [0.697, 0.673, 0.703], "by_temperature_w_per_m_k": {"100 K": 0.407, "150 K": 0.524, "200 K": 0.601, "250 K": 0.654, "300 K": 0.691, "400 K": 0.735, "500 K": 0.76, "600 K": 0.774}}, "dielectric_response": {"method": "Perturbation theory in r²SCAN+rVV10 by our DFT code, on a shifted 2×2×2 mesh, with the ions' part from the harmonic modes at Γ. One soft mode can dominate that part in a cell.", "known_error": "These weren't themselves checked against measurements. In 356 oxide cells both constants were a median 2% above those of a method in VASP, whose static constant erred by about 25% against measured oxides. That one was 1.6 to 1.8 times too high for five of nine films with much La or Zr, and only 0.4 to 0.6 of the four highest measured constants, those of Nb₂O₅, SrTa₂O₆, LaLuO₃ and a bismuth borate.", "electronic_dielectric_constant": 3.92, "static_dielectric_constant": 14.4, "mean_born_charges_e": {"Ge": 3.4, "In": 3.2, "O": -1.98, "Zn": 2.15}}, "run_times": ["r²SCAN+rVV10 relaxation, perturbation theory with a field and Allen–Feldman sums in our DFT code (96 atoms): 595 s on 16 vCPUs (AMD EPYC)."]}